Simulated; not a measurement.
{"formula": "GdNi2O4", "space_group": "Fd-3m", "property": "magnetic moments under pressure", "method": {"name": "r²SCAN+U (U = 2.4 eV on Ni), from cells of slightly less and more volume with the shape and atoms relaxed, at 0 K", "program": "dft", "known_error": "In our tests of r²SCAN on three strongly magnetic metals, the net moment's fall with pressure was within 12% of the measured one in two of them, but three times too small in YFe₂, and in 29 crystals whose d ln m/d ln V was 1 or more, another meta-GGA found no magnetic order in half, and typically differed by a factor of two in the rest."}, "notes": ["The remaining notes are on the crystal's structure and ground state.", "r²SCAN+U can choose the wrong magnetic order, or give one to a crystal that really has none."], "caution": "Some of these results are doubtful; see the notes after them.", "structure": {"origin_choice": 2, "cell": {"a": 8.724}, "sites": [["Gd", "8a", 0.125, 0.125, 0.125], ["Ni", "16d", 0.5, 0.5, 0.5], ["O", "32e", 0.2673, 0.2673, 0.2673]], "relaxed_in": "r²SCAN+U (U = 2.4 eV on Ni)", "starting_structure": "a calculated one from the Open Quantum Materials Database"}, "values": {"log_moment_slope_with_log_volume": 0.21, "hydrostatic_bulk_modulus_GPa": 161}, "ground_state": {"method": "r²SCAN+U", "program": "dft", "energy_above_hull_meV_per_atom": 192, "magnetic_order": "ferromagnetic"}, "notes_on_the_results": {"notes": ["With 2% less and more volume (steps of 0.02 in ln V), and the shape and atoms relaxed, in the same magnetic order, the pressure changes by +3.36 and −3.07 GPa, which is a bulk modulus of 161 GPa.", "The integral of the spin density's size, which is 1.51 μB per atom, changes by −0.41% when squeezed and by +0.42% when stretched, so d ln m/d ln V is 0.21. The net moment doesn't change.", "In this method a strain lowers the structure's energy, so it is mechanically unstable, and these results are for it with its symmetry kept.", "The remaining notes are on the crystal's structure and ground state.", "Another structure of this formula, one built by analogy with a form of GdPd₂O₄, in space group P-1, lies 68 meV per atom below the crystal.", "The crystal comes out as a metal with its U, which suits insulators: a U favours moments, and an order of charges or orbitals that would open a gap can be missed."]}, "run_times": {"this_property": ["r²SCAN+U relaxation in a fixed cell, 3 runs (14 atoms, 8×8×8 k-mesh, spin-polarised, 3 steps): 14 to 17 s each on 16 vCPUs (AMD EPYC), summing to 47 s."]}}